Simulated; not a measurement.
{"formula": "CaLaNi4", "space_group": "F-43m", "property": "relaxed structure and formation energy", "method": {"name": "r²SCAN", "program": "dft", "known_error": "On alloys and other crystals with few anions or none in our tests, it missed measured formation enthalpies by 0.05 eV per atom and volumes by 1.5% on average. Its competing phases and elements may have used any of our builds. Put on one zero, their energies agreed within 0.13 meV per atom in nine of ten, but about one magnetic run in fifty ended in another state."}, "notes": ["A learned potential took the relaxation's first steps, and DFT finished it. No distortion of lower symmetry was looked for, except any that an order of spins or orbitals brings, so the crystal may be unstable against one.", "The hull is built from a list of measured and predicted phases of these elements, in the same method. Most of those were relaxed by a learned potential and then loosely by DFT, which in a few left the potential's cell as it was.", "In our tests the cohesive energies of 22 transition metals missed by 0.4 eV per atom on average, and a compound carries its elements' errors in proportion.", "The states at the Fermi level are averaged over about 0.1 eV.", "The formation energy is relative to fcc Ca, double hcp La and ferromagnetic fcc Ni.", "Our list of phases has no other structure of this formula, so none was compared."], "structure": {"cell": {"a": 7.208}, "sites": [["Ca", "4a", 0, 0, 0], ["La", "4c", 0.25, 0.25, 0.25], ["Ni", "16e", 0.6256, 0.6256, 0.6256]], "relaxed_in": "r²SCAN", "before_relaxation": {"source": "a calculated one from the Open Quantum Materials Database", "space_group": "F-43m", "cell": {"a": 7.214}, "sites": [["Ca", "4a", 0, 0, 0], ["La", "4c", 0.25, 0.25, 0.25], ["Ni", "16e", 0.6254, 0.6254, 0.6254]]}}, "values": {"formation_energy_eV_per_atom": -0.204, "energy_above_hull_meV_per_atom": 12, "cohesive_energy_eV_per_atom": 4.31, "band_gap_eV": 0.0, "states_at_fermi_level_per_eV_per_atom": 0.95, "unenhanced_sommerfeld_coefficient_mJ_per_K2_per_mol_of_atoms": 2.25, "density_g_per_cm3": 7.34, "volume_Å3_per_atom": 15.6, "magnetic_order": "none", "dimensions_of_bonding": 3, "is_polar": false, "nearest_neighbours_Å": {"Ni–Ni": 2.54, "Ca–Ni": 2.99, "La–Ni": 2.99}, "neighbours": {"Ca": "12 Ni at 2.99 Å and 4 La at 3.12 Å", "La": "12 Ni at 2.99 Å and 4 Ca at 3.12 Å", "Ni": "6 Ni (3 at 2.54 and 3 at 2.56 Å), 3 Ca at 2.99 Å and 3 La at 2.99 Å [icosahedron]"}, "lowest_mixture_of_other_formulas": [{"formula": "La2Ni7", "space_group": "P6_3/mmc", "share_of_atoms": 0.647, "formation_energy_eV_per_atom": -0.257, "structure_is_from": "the Materials Project"}, {"formula": "Ca3Ni2", "space_group": "C2/m", "share_of_atoms": 0.278, "formation_energy_eV_per_atom": -0.102, "structure_is_from": "our own calculations"}, {"formula": "La7Ni16", "space_group": "I-42m", "share_of_atoms": 0.075, "formation_energy_eV_per_atom": -0.278, "structure_is_from": "the Materials Project"}], "energy_above_that_mixture_meV_per_atom": 12}, "notes_on_the_results": {"notes": ["The relaxed crystal is itself among the listed phases, one built by analogy with a form of LaMgNi₄.", "No lower state came from starting with parallel or opposed spins. The first, coarse run had moments, which died in the relaxation."]}, "run_times": {"relaxation_and_ground_state": ["The learned potential PET-OMat, first guess at the structure, which DFT may not use (6 atoms): 8 s on 4 vCPUs (Intel Xeon).", "r²SCAN single point, 19 runs: from 6 s (6 atoms, 7×7×7 k-mesh, light settings) to 31 s (12 atoms, 216 k-points, spin-polarised, light settings) on 4 vCPUs (AMD EPYC), summing to 4.9 min.", "r²SCAN relaxation, 2 runs (6 atoms, 432 k-points, spin-polarised): 26 s (5 steps) and 28 s (4 steps) on 4 vCPUs (AMD EPYC).", "r²SCAN single point with band energies (6 atoms, 8×8×8 k-mesh, bands at 96 k-points): 13 s on 4 vCPUs (AMD EPYC).", "Together these used 24 vCPU-minutes."]}}